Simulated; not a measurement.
{"formula": "Li3CePu2Se6", "space_group": "C2/m", "property": "altermagnetism and spin splitting", "method": {"name": "r²SCAN", "program": "dft", "known_error": "Its classing of a given order agreed with a second analysis for all 137 antiferromagnets in our tests, so it is as sure as the calculated order and structure."}, "notes": ["These values belong to the calculated collinear order, which may well not be the real one, and another order would have others.", "The values leave out spin–orbit coupling.", "The remaining notes are on the crystal's structure and ground state.", "r²SCAN leaves the 4f electron of trivalent Ce at the Fermi level, which can make an insulator a metal. A partly filled 4f shell has several states in r²SCAN, and a calculation can end in one that is up to 0.1 eV per atom above the lowest.", "A partly filled 5f shell has several states in r²SCAN, and a calculation can end in one that is up to 0.1 eV per atom above the lowest, with another gap and another ranking of the magnetic orders.", "The moments on plutonium are the spins alone, without the orbital moment, which opposes the spin and is usually as large or larger. The real moments on plutonium, and their order, may be quite different, or they may vanish. With five 5f electrons plutonium's real moment is about 1 μB at most, and with six it is zero, so a larger spin here doesn't mean a larger real moment.", "r²SCAN puts the filled 5f levels of plutonium too high and the empty ones too low, so the real gap may be much wider than r²SCAN's.", "r²SCAN can choose the wrong magnetic order, or give one to a crystal that really has none."], "caution": "The crystal's structure or ground state is in some doubt; see the notes after the results.", "values": {"is_altermagnet": false, "largest_spin_moment_within_a_sphere_μB": 4.82}, "structure": {"cell": {"a": 7.258, "b": 12.673, "c": 6.923, "beta": 110.67}, "sites": [["Li", "2a", 0, 0, 0], ["Li", "4g", 0, 0.33, 0], ["Ce", "2d", 0, 0.5, 0.5], ["Pu", "4h", 0, 0.1665, 0.5], ["Se", "4i", 0.2476, 0, 0.7566], ["Se", "8j", 0.2462, 0.1685, 0.2447]], "relaxed_in": "r²SCAN", "starting_structure": "a calculated one from the Alexandria database"}, "ground_state": {"method": "r²SCAN", "program": "dft", "energy_above_hull_meV_per_atom": 0, "magnetic_order": "antiferromagnetic", "kind_of_order_is_decided_in_this_method": false}, "notes_on_the_results": {"notes": ["In the calculated order, Pu spins are parallel out to 4.20 Å, and opposed in all of the Pu–Pu pairs at 4.22 Å. In the calculated order, Ce spins are parallel out to 7.26 Å, and opposed in all of the Ce–Ce pairs at 7.30 Å and in none at 8.07 Å. The real crystal's pattern can be another.", "It isn't an altermagnet, since a translation takes one spin's atoms to the other's, which makes the two spins' bands the same at every k-point. None of the orders that were searched is one.", "The remaining notes are on the crystal's structure and ground state.", "The magnetic order is undecided, since the lowest states are too close to rank with confidence.", "The ground state's band edges weren't searched for again with spin–orbit coupling, so its gap with that may be too wide."]}}